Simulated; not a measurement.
{"material": "amorphous SiO₂/largely crystalline HfO₂ with an oxide layer of 75% Ge and 25% Be", "family": "dipole layers between amorphous silica and largely crystalline hafnia", "design": {"dopant": "Ge", "codopant": "Be", "share": 25}, "added_cations_1e14_per_cm2": {"Be": 1.81, "Ge": 5.44}, "method": "Learned potentials made this structure. NEP89 quenched the two films, and PET-MAD relaxed them, and then, with every mass set to 25 u, melted the middle of the stack at 5000 K, held it at 3200 K for 4.5 ps, cooled it to 1400 K in 9 ps and then to 100 K, and relaxed it. r²SCAN at 500 eV (PAW, Γ point, dipole correction) then relaxed it for up to 12 steps, towards 0.12 eV/Å. Atoms tagged 0 stayed where the potentials put them, and those tagged 2 moved as one body. The undoped stacks' and crystalline oxides' values were calculated beforehand in the DFT code, with the same PAW files. A threshold shift is the vacuum step of a blank, which is the same stack with a layer of HfO₂, less this stack's.", "check_against_measurements": "This method missed its check: for six elements, differences between mean shifts were 0.32 V off, where 0.25 was allowed and predicting no change gives 0.44. That supports a large change's direction, and not its size. The other quantities are unchecked. No measured shift was compared for Be. No measured shift was compared for Ge.", "limits": "There is no silicon channel, gate metal or fixed charge, and the layer was put at the interface by hand. The potentials have no explicit long-range electrostatics. PET-MAD's energies favour large dipoles more than r²SCAN's do, so it probably exaggerates differences between layers. The slab's free faces can set its gap. The melt's height is fixed by an assumed volume for each oxide, which the added thickness mostly repeats.", "note": "This is one small glass. Its step scatters from glass to glass by 0.6 to 1.2 V, depending on the layer, so only the mean of many is a prediction. A state's shares are as the DFT code divides it among the atoms, and another division would give other shares.", "zero_of_the_shifts": "The blank only adds HfO₂ to HfO₂, which should shift nothing, yet its vacuum step lies 0.26 ± 0.05 V from that of the stack with no layer, for an unknown cause. So the zero of these shifts is unsure by about that much, and those from the blank were mostly more negative than the measured ones. This layer's mean shift is negative from the blank and positive from the stack with no layer, so the calculation doesn't show which way it moves a threshold.", "threshold_shift_of_all_cells_V": {"mean": -0.013, "standard_error": 0.083, "cells": 125, "mean_from_the_stack_with_no_layer": 0.26}, "r2SCAN": {"vacuum_step_hafnia_less_silica_eV": -0.909, "slab_gap_eV": 3.351, "highest_filled_state_shares": {"O": 0.96, "Si": 0.0, "Hf": 0.04, "Be": 0.0, "Ge": 0.01}, "lowest_empty_state_shares": {"O": 0.55, "Si": 0.04, "Hf": 0.1, "Be": 0.0, "Ge": 0.31}, "threshold_shift_V": -0.479, "largest_force_left_eV_per_angstrom": 0.114, "dopants": {"Be": {"effective_coordination_number": 3.18, "oxygen_bond_angstrom": 1.577, "share_of_its_oxygens_on_Si": 0.29, "share_of_its_oxygens_on_Hf": 0.57}, "Ge": {"effective_coordination_number": 3.95, "oxygen_bond_angstrom": 1.749, "share_of_its_oxygens_on_Si": 0.43, "share_of_its_oxygens_on_Hf": 0.52}}, "Si_O_Si_bridges": 40, "oxygens_on_one_Si": 16, "O_O_bonds": 0}, "structure_from_the_learned_potentials": {"cell_angstrom": [10.5, 10.5, 29.0], "elements": "O O O Si O O Si Si O O O O O O Si O O Si Si O O O Si O O Si Si Si Si O O O Si Si O O O O O O O O O Si O Si O O O O O O Si Si Si O Si O Si O Si O O Si O Si Si O O O O O O O Hf O O O Hf O O O Hf O O O O Hf Hf Hf O Hf Hf Hf O Hf Hf O Hf O Hf Hf O O O Hf Hf O O O O O Hf O O O Hf O O O Hf Hf O Hf O Hf Hf O O O O O O O O O Hf O O O O O O O O Be O Ge Ge O O Be Ge O O O O Ge O O O Ge Ge O O O", "tags": "0010101110110011100001100000111101010111100011001100110001111111000011002121222112111212221121211121112122122111121222122221211111122211222212121111111111111111111111", "positions_angstrom": [[1.993, 1.491, 8.989], [4.124, 2.274, 7.592], [3.48, 8.848, 10.485], [9.264, 4.665, 6.067], [10.404, 1.35, 11.26], [5.684, 2.677, 5.56], [6.206, 9.36, 8.706], [4.387, 2.357, 11.124], [8.097, 1.448, 10.198], [8.797, 4.752, 7.622], [9.729, 9.488, 12.398], [8.577, 4.26, 10.063], [2.145, 7.383, 8.052], [10.11, 0.345, 8.744], [5.842, 6.274, 9.484], [1.663, 10.146, 11.789], [3.641, 3.392, 9.958], [0.971, 0.713, 7.981], [4.201, 2.12, 5.986], [4.209, 0.537, 5.624], [8.827, 8.846, 6.077], [4.024, 0.943, 10.495], [9.673, 1.485, 9.831], [0.707, 1.694, 6.698], [6.186, 9.282, 6.056], [2.077, 8.446, 6.819], [9.853, 7.606, 6.387], [4.667, 9.713, 6.445], [5.678, 2.261, 16.083], [6.141, 6.604, 11.096], [6.57, 4.923, 8.866], [4.273, 5.96, 9.434], [0.854, 7.152, 9.016], [10.222, 4.319, 10.09], [7.365, 2.613, 7.691], [3.652, 2.666, 12.515], [4.688, 10.034, 8.033], [6.006, 9.761, 10.267], [3.124, 5.302, 11.808], [0.988, 7.97, 10.4], [4.592, 10.009, 12.555], [10.065, 7.369, 8.013], [2.804, 2.816, 5.413], [7.881, 3.848, 8.609], [7.272, 0.284, 12.547], [7.411, 1.68, 11.697], [1.689, 9.894, 7.424], [1.978, 3.761, 7.69], [0.251, 4.108, 11.59], [6.227, 7.71, 8.676], [3.549, 8.567, 6.144], [7.71, 10.076, 8.08], [4.545, 9.987, 10.928], [5.591, 4.756, 14.698], [2.926, 2.761, 8.559], [8.186, 3.61, 5.394], [1.425, 3.113, 6.305], [5.893, 5.47, 16.09], [0.279, 0.214, 12.372], [9.369, 4.052, 14.58], [6.234, 6.892, 12.686], [8.319, 2.656, 12.556], [5.983, 2.41, 11.324], [2.102, 8.66, 11.332], [9.304, 6.249, 5.651], [7.235, 2.443, 6.069], [7.643, 9.903, 6.47], [7.726, 0.898, 5.778], [10.292, 2.877, 9.218], [1.607, 3.72, 14.053], [0.268, 4.088, 5.734], [0.856, 7.983, 5.836], [8.363, 4.874, 23.553], [9.061, 4.541, 17.343], [1.819, 3.121, 23.177], [1.81, 1.342, 19.519], [8.36, 1.375, 23.549], [0.347, 10.122, 21.792], [9.734, 8.372, 22.078], [4.297, 1.528, 19.885], [7.023, 4.954, 19.059], [0.345, 3.124, 21.79], [2.153, 3.634, 16.125], [9.397, 8.343, 20.072], [9.475, 4.804, 19.851], [3.07, 10.129, 21.594], [2.446, 10.344, 17.569], [1.819, 10.122, 23.179], [1.82, 6.621, 23.173], [7.07, 6.622, 23.181], [4.636, 6.833, 18.211], [2.785, 3.221, 19.486], [4.485, 8.374, 22.076], [8.674, 10.085, 19.449], [3.114, 8.374, 23.545], [8.077, 6.697, 19.554], [3.076, 6.547, 19.514], [6.658, 8.008, 19.512], [7.066, 3.121, 23.178], [2.455, 7.984, 12.78], [5.371, 4.969, 17.955], [8.255, 3.149, 18.74], [0.67, 1.373, 23.605], [1.514, 1.628, 16.054], [3.114, 4.871, 23.544], [9.733, 1.372, 22.078], [0.459, 1.244, 17.961], [5.922, 8.376, 23.606], [5.595, 3.121, 21.788], [1.541, 7.002, 18.436], [9.637, 1.316, 19.85], [4.992, 7.524, 13.596], [3.332, 10.4, 19.434], [3.072, 6.624, 21.59], [3.538, 4.02, 17.566], [5.598, 6.624, 21.791], [4.481, 1.371, 22.078], [0.672, 4.875, 23.603], [7.677, 9.334, 17.596], [8.321, 10.122, 21.594], [7.068, 10.122, 23.178], [9.731, 4.873, 22.078], [8.364, 8.372, 23.551], [10.159, 3.009, 13.138], [0.672, 8.37, 23.604], [0.338, 5.398, 18.416], [9.185, 8.505, 16.56], [4.986, 9.737, 18.182], [1.747, 4.906, 19.852], [1.165, 3.308, 17.985], [3.947, 8.433, 19.978], [8.32, 6.622, 21.595], [0.348, 6.622, 21.784], [5.921, 4.872, 23.602], [9.31, 6.976, 17.978], [7.151, 1.005, 18.992], [4.484, 4.872, 22.074], [5.919, 1.372, 23.604], [3.066, 3.118, 21.591], [3.112, 1.374, 23.554], [4.29, 4.77, 19.888], [8.317, 3.126, 21.594], [0.865, 5.2, 16.3], [5.6, 10.123, 21.785], [9.256, 6.85, 15.378], [3.59, 5.066, 10.385], [3.907, 4.66, 14.577], [2.991, 4.197, 13.09], [2.912, 0.496, 16.024], [6.188, 3.013, 17.445], [8.591, 9.5, 14.944], [5.237, 8.195, 18.89], [8.192, 9.447, 13.253], [10.146, 9.873, 17.845], [3.278, 9.648, 14.99], [7.475, 7.903, 12.892], [6.32, 5.426, 13.424], [9.587, 5.213, 15.791], [0.578, 5.571, 9.481], [9.227, 2.045, 17.463], [6.015, 3.165, 14.794], [6.427, 0.065, 17.693], [3.82, 8.795, 13.543], [6.298, 0.763, 16.1], [0.308, 1.146, 13.665], [4.019, 1.924, 15.982]]}, "structure_after_r2SCAN": {"cell_angstrom": [10.5, 10.5, 29.0], "elements": "O O O Si O O Si Si O O O O O O Si O O Si Si O O O Si O O Si Si Si Si O O O Si Si O O O O O O O O O Si O Si O O O O O O Si Si Si O Si O Si O Si O O Si O Si Si O O O O O O O Hf O O O Hf O O O Hf O O O O Hf Hf Hf O Hf Hf Hf O Hf Hf O Hf O Hf Hf O O O Hf Hf O O O O O Hf O O O Hf O O O Hf Hf O Hf O Hf Hf O O O O O O O O O Hf O O O O O O O O Be O Ge Ge O O Be Ge O O O O Ge O O O Ge Ge O O O", "tags": "0010101110110011100001100000111101010111100011001100110001111111000011002121222112111212221121211121112122122111121222122221211111122211222212121111111111111111111111", "positions_angstrom": [[1.993, 1.491, 8.989], [4.124, 2.274, 7.592], [3.496, 8.832, 10.468], [9.264, 4.665, 6.067], [10.464, 1.367, 11.234], [5.684, 2.677, 5.56], [6.214, 9.355, 8.684], [4.431, 2.336, 11.085], [8.121, 1.429, 10.209], [8.797, 4.752, 7.622], [9.746, 9.508, 12.318], [8.576, 4.249, 10.063], [2.145, 7.383, 8.052], [10.11, 0.345, 8.744], [5.854, 6.286, 9.422], [1.696, 10.142, 11.781], [3.67, 3.388, 9.937], [0.971, 0.713, 7.981], [4.201, 2.12, 5.986], [4.209, 0.537, 5.624], [8.827, 8.846, 6.077], [4.064, 0.932, 10.441], [9.686, 1.487, 9.829], [0.707, 1.694, 6.698], [6.186, 9.282, 6.056], [2.077, 8.446, 6.819], [9.853, 7.606, 6.387], [4.667, 9.713, 6.445], [5.947, 2.284, 15.997], [6.174, 6.645, 11.011], [6.579, 4.922, 8.839], [4.289, 5.961, 9.369], [0.854, 7.152, 9.016], [10.222, 4.314, 10.071], [7.365, 2.613, 7.691], [3.69, 2.644, 12.47], [4.688, 10.034, 8.033], [6.027, 9.731, 10.246], [3.215, 5.312, 11.764], [1.006, 7.964, 10.4], [4.62, 10.008, 12.512], [10.065, 7.369, 8.013], [2.804, 2.816, 5.413], [7.881, 3.848, 8.609], [7.28, 0.272, 12.542], [7.44, 1.668, 11.706], [1.689, 9.894, 7.424], [1.978, 3.761, 7.69], [0.292, 4.087, 11.55], [6.239, 7.71, 8.602], [3.549, 8.567, 6.144], [7.71, 10.076, 8.08], [4.565, 9.973, 10.892], [5.716, 4.754, 14.59], [2.926, 2.761, 8.559], [8.186, 3.61, 5.394], [1.425, 3.113, 6.305], [6.027, 5.514, 15.95], [0.31, 0.219, 12.346], [9.463, 4.189, 14.458], [6.291, 6.896, 12.601], [8.37, 2.632, 12.556], [6.021, 2.404, 11.303], [2.126, 8.651, 11.331], [9.304, 6.249, 5.651], [7.235, 2.443, 6.069], [7.643, 9.903, 6.47], [7.726, 0.898, 5.778], [10.278, 2.879, 9.191], [1.689, 3.717, 13.991], [0.268, 4.088, 5.734], [0.856, 7.983, 5.836], [8.608, 4.972, 23.445], [9.304, 4.621, 17.202], [2.064, 3.22, 23.069], [2.077, 1.431, 19.43], [8.606, 1.473, 23.44], [0.593, 10.221, 21.683], [9.979, 8.47, 21.97], [4.564, 1.627, 19.766], [7.257, 5.048, 18.901], [0.591, 3.222, 21.682], [2.38, 3.677, 16.032], [9.637, 8.427, 19.954], [9.704, 4.943, 19.744], [3.316, 10.228, 21.486], [2.662, 10.387, 17.514], [2.065, 10.221, 23.071], [2.065, 6.719, 23.064], [7.316, 6.72, 23.072], [4.822, 6.913, 18.07], [3.034, 3.296, 19.385], [4.731, 8.472, 21.967], [8.944, 10.174, 19.348], [3.359, 8.472, 23.437], [8.316, 6.776, 19.446], [3.286, 6.642, 19.406], [6.846, 8.025, 19.394], [7.312, 3.22, 23.069], [2.49, 7.982, 12.778], [5.576, 5.065, 17.849], [8.423, 3.221, 18.506], [0.916, 1.471, 23.497], [1.78, 1.673, 15.955], [3.359, 4.97, 23.435], [9.979, 1.471, 21.97], [0.702, 1.331, 17.888], [6.168, 8.474, 23.497], [5.841, 3.219, 21.679], [1.75, 7.074, 18.326], [9.923, 1.388, 19.729], [5.056, 7.504, 13.522], [3.598, 10.492, 19.341], [3.318, 6.722, 21.481], [3.798, 4.041, 17.459], [5.843, 6.722, 21.683], [4.726, 1.47, 21.969], [0.918, 4.973, 23.495], [7.938, 9.368, 17.54], [8.567, 10.221, 21.486], [7.314, 10.221, 23.069], [9.977, 4.971, 21.97], [8.609, 8.471, 23.443], [10.214, 3.01, 13.115], [0.918, 8.468, 23.496], [0.569, 5.456, 18.313], [9.454, 8.583, 16.469], [5.232, 9.81, 18.059], [1.99, 4.982, 19.739], [1.402, 3.38, 17.884], [4.185, 8.516, 19.863], [8.566, 6.721, 21.487], [0.593, 6.72, 21.675], [6.167, 4.97, 23.494], [9.514, 7.055, 17.845], [7.415, 1.078, 18.86], [4.73, 4.97, 21.965], [6.165, 1.47, 23.496], [3.312, 3.216, 21.482], [3.358, 1.472, 23.445], [4.531, 4.87, 19.771], [8.563, 3.224, 21.485], [1.107, 5.246, 16.178], [5.845, 10.222, 21.676], [9.616, 6.97, 15.24], [3.645, 5.061, 10.337], [4.026, 4.609, 14.502], [3.06, 4.19, 13.025], [3.154, 0.516, 15.974], [6.489, 3.092, 17.326], [8.671, 9.518, 14.884], [5.444, 8.26, 18.77], [8.237, 9.44, 13.215], [10.401, 9.962, 17.724], [3.424, 9.622, 14.974], [7.541, 7.891, 12.833], [6.382, 5.407, 13.279], [9.844, 5.321, 15.66], [0.57, 5.573, 9.466], [9.477, 2.112, 17.312], [6.191, 3.187, 14.692], [6.697, 0.101, 17.583], [3.888, 8.777, 13.505], [6.64, 0.825, 15.999], [0.332, 1.134, 13.653], [4.31, 1.888, 15.972]]}, "run_times": ["melt and quench of 2 cells with the learned potential PET-MAD, 64 runs (166 atoms): 2,776 to 7,722 s each on 4 vCPUs (AMD EPYC, Intel Xeon).", "r²SCAN relaxation, 128 runs (166 atoms): 108 to 814 s each on 16 vCPUs (AMD EPYC, Intel Xeon).", "HSE06 single point, 4 runs (166 atoms): 473 to 689 s each on 16 vCPUs (AMD EPYC)."]}